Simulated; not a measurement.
{"formula": "Sr3V2O8", "space_group": "R-3m", "property": "refractive index and optical absorption", "method": {"name": "r²SCAN by independent particles, moved to HSE06's gap, without excitons, local fields, phonons or spin–orbit coupling", "program": "dft", "known_error": "In our tests on 54 crystals with direct gaps over 1.2 eV, it missed the refractive index measured below the gap by 3% on average, while Abbe numbers were about a quarter too high, and absorption near the edge was often only half the measured."}, "notes": ["The onsets share the error of HSE06's gap. In our tests on 35 oxides of early transition metals to which it gave over 4 eV, HSE06's gap was always wider than the measured one, mostly an edge of absorption, by 1.0 eV on average.", "Coordinates of k are in the reciprocal axes of the conventional cell.", "The remaining notes are on the crystal's structure and ground state.", "In our tests on thirteen oxides of pentavalent V, the gap in r²SCAN was from 13% narrower than the measured one to 30% wider, and more often wider."], "values": {"refractive_index_at_long_wavelengths": 1.95, "electronic_permittivity": 3.8, "refractive_index_at_589_nm": 1.99, "refractive_index_at_589_nm_by_polarisation": {"across c": 1.98, "along c": 2.01}, "birefringence_at_long_wavelengths": 0.026, "birefringence_at_589_nm": 0.027, "abbe_number": 32, "onset_of_direct_absorption_at_1_per_μm_eV": 5.47, "onset_above_band_gap_eV": 0.19, "onset_of_direct_absorption_at_10_per_μm_eV": 5.59, "direct_absorption_at_589_nm_per_μm": 0, "efficiency_of_an_ideal_solar_cell_0.5_μm_thick_by_direct_absorption_percent": 0.0}, "structure": {"cell": {"a": 5.609, "c": 20.119}, "sites": [["Sr", "3a", 0, 0, 0], ["Sr", "6c", 0, 0, 0.202], ["V", "6c", 0, 0, 0.4061], ["O", "6c", 0, 0, 0.322], ["O", "18h", 0.1659, 0.8341, 0.5652]], "relaxed_in": "r²SCAN", "starting_structure": "a measured one from the Crystallography Open Database"}, "ground_state": {"method": "r²SCAN", "program": "dft", "energy_above_hull_meV_per_atom": 0, "magnetic_order": "none"}, "notes_on_the_results": {"notes": ["Every transition is moved up by 1.22 eV, which makes the least direct gap 5.47 eV, as in HSE06. The band gap in HSE06 is 5.29 eV, and without phonons nothing is absorbed between the two.", "The transition across r²SCAN's least direct gap, at a point near k = (0.38, 0, 1.13), is weak: its Kane energy 2|p|²/m is 0.23 eV, as a mean over polarisations (0.34 across c and 0.00 along c). The first transition at that point whose mean Kane energy is 1 eV or more lies 1.69 eV higher.", "Some polarisation reaches 1 per μm at 5.47 eV, and at 5.57 eV all of them do, a spread of 0.10 eV. By axis, it is first reached at 5.47 eV across c and 5.57 eV along c.", "Up to 12 eV, the mean ε₂, smoothed, has peaks of 6.0 at 6.0 eV, 5.2 at 7.6 eV and 6.3 at 9.3 eV."]}, "run_times": {"this_property": ["HSE06 single point with band energies (13 atoms, 36 k-points, bands at 3 k-points): 16 s on 16 vCPUs (AMD EPYC).", "r²SCAN single point with independent-particle optics, 2 runs (13 atoms, 108 k-points): 6 s (1 k-point for the optics, 48 empty bands) and 95 s (65 empty bands) on 4 vCPUs (AMD EPYC).", "Together these used 11 vCPU-minutes."]}}